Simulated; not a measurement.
{"formula": "Ti2VIr2CuAl2", "space_group": "P-4m2", "property": "magnetic moments under pressure", "method": {"name": "r²SCAN, from cells of slightly less and more volume with the shape and atoms relaxed, at 0 K", "program": "dft", "known_error": "In our tests of r²SCAN on three strongly magnetic metals, the net moment's fall with pressure was within 12% of the measured one in two of them, but three times too small in YFe₂, and in 29 crystals whose d ln m/d ln V was 1 or more, another meta-GGA found no magnetic order in half, and typically differed by a factor of two in the rest."}, "notes": ["The values leave out spin–orbit coupling.", "The remaining notes are on the crystal's structure and ground state.", "r²SCAN can give a metal moments that are too large, or that the real one lacks, and can choose the wrong order."], "structure": {"cell": {"a": 4.3, "c": 6.125}, "sites": [["Ti", "2g", 0, 0.5, 0.2494], ["V", "1a", 0, 0, 0], ["Ir", "1b", 0.5, 0.5, 0], ["Ir", "1d", 0, 0, 0.5], ["Cu", "1c", 0.5, 0.5, 0.5], ["Al", "2g", 0, 0.5, 0.7421]], "relaxed_in": "r²SCAN", "starting_structure": "a calculated one from the Open Quantum Materials Database"}, "values": {"log_moment_slope_with_log_volume": 0.78, "hydrostatic_bulk_modulus_GPa": 194}, "ground_state": {"method": "r²SCAN", "program": "dft", "energy_above_hull_meV_per_atom": 0, "magnetic_order": "ferromagnetic"}, "notes_on_the_results": {"notes": ["With 2% less and more volume (steps of 0.02 in ln V), and the shape and atoms relaxed, in the same magnetic order, the pressure changes by +4.04 and −3.70 GPa, which is a bulk modulus of 194 GPa. Each 1% of volume changes a by 0.34% and c by 0.32%.", "The integral of the spin density's size, which is 0.41 μB per atom, changes by −1.57% when squeezed and by +1.56% when stretched, so d ln m/d ln V is 0.78. The net moment changes by −0.010 and +0.011 μB per formula unit."]}, "run_times": {"this_property": ["r²SCAN relaxation in a fixed cell, 5 runs (8 atoms, 768 k-points, spin-polarised): from 16 s (1 step) to 23 s (2 steps) on 16 vCPUs (AMD EPYC), summing to 1.7 min."]}}